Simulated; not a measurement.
{"formula": "Gd3CdAlS7", "space_group": "P6_3", "property": "relaxed structure and formation energy", "method": {"name": "r²SCAN", "program": "dft", "known_error": "On compounds other than oxides and halides in our tests, it missed measured formation enthalpies by 0.06 eV per atom and volumes by 1.6% on average. Its competing phases and elements may have used any of our builds. Put on one zero, their energies agreed within 0.13 meV per atom in nine of ten, but about one magnetic run in fifty ended in another state."}, "notes": ["A learned potential took the relaxation's first steps, and DFT finished it. No distortion of lower symmetry was looked for, except any that an order of spins or orbitals brings, so the crystal may be unstable against one.", "The hull is built from a list of measured and predicted phases of these elements, in the same method. Most of those were relaxed by a learned potential and then loosely by DFT, which in a few left the potential's cell as it was.", "A label such as S1 counts that element's sites, in the structure's order.", "Our list of phases has no other structure of this formula, so none was compared.", "The gap in r²SCAN is typically 20 to 30% too narrow, by our tests.", "r²SCAN can choose the wrong magnetic order, or give one to a crystal that really has none."], "caution": "Some of these results are doubtful; see the notes after them.", "values": {"formation_energy_eV_per_atom": -1.841, "energy_above_hull_meV_per_atom": 46, "cohesive_energy_eV_per_atom": 4.96, "band_gap_eV": 2.54, "gap_is_direct": false, "least_direct_gap_eV": 2.55, "density_g_per_cm3": 5.32, "volume_Å3_per_atom": 21.73, "magnetic_order": "antiferromagnetic", "kind_of_order_is_decided_in_this_method": false, "net_moment_μB_per_formula_unit": 0.0, "dimensions_of_bonding": 3, "is_polar": true, "nearest_neighbours_Å": {"Al–S": 2.25, "Cd–S": 2.62, "Gd–S": 2.78}, "neighbours": {"Gd": "7 S at 2.78 to 3.05 Å and 1 Cd at 3.46 Å [1 more S at 3.82 Å]", "Cd": "6 S (3 at 2.62 and 3 at 2.75 Å), 2 Cd at 3.13 Å and 3 Gd at 3.46 Å [CdS₆ octahedron]", "Al": "4 S (3 at 2.25 and 1 at 2.26 Å) [AlS₄ tetrahedron, angles 103 to 116°]", "S1": "1 Al at 2.26 Å and 3 Gd at 2.80 Å", "S2": "1 Al at 2.25 Å and 3 Gd (1 at 2.78, 1 at 2.87 and 1 at 3.05 Å)", "S3": "2 Cd at 2.62 and 2.75 Å and 3 Gd (1 at 2.83, 1 at 2.85 and 1 at 3.00 Å)"}, "shortest_distances_of_other_pairs_Å": {"Gd–Al": 3.61}, "lowest_mixture_of_other_formulas": [{"formula": "Gd3AlS6", "space_group": "Cmc2_1", "share_of_atoms": 0.833, "formation_energy_eV_per_atom": -2.103, "structure_is_by_analogy": true}, {"formula": "CdS", "space_group": "P6_3mc", "share_of_atoms": 0.167, "formation_energy_eV_per_atom": -0.81, "structure_is_from": "the Materials Project"}], "energy_above_that_mixture_meV_per_atom": 46}, "structure": {"cell": {"a": 9.806, "c": 6.263}, "sites": [["Gd", "6c", 0.1525, 0.3818, 0], ["Cd", "2a", 0, 0, 0.316], ["Al", "2b", "1/3", "2/3", 0.4234], ["S", "2b", "1/3", "2/3", 0.7835], ["S", "6c", 0.0957, 0.5734, 0.2683], ["S", "6c", 0.1104, 0.2556, 0.5837]], "relaxed_in": "r²SCAN", "before_relaxation": {"source": "a calculated one from the Materials Project", "space_group": "P6_3", "cell": {"a": 9.848, "c": 6.252}, "sites": [["Gd", "6c", 0.1472, 0.3808, 0], ["Cd", "2a", 0, 0, 0.3037], ["Al", "2b", "1/3", "2/3", 0.4229], ["S", "2b", "1/3", "2/3", 0.7868], ["S", "6c", 0.0967, 0.5766, 0.267], ["S", "6c", 0.108, 0.2582, 0.5767]]}}, "notes_on_the_results": {"notes": ["Through its 7 S, Gd shares a face with 1 Cd, edges with 4 Gd, 1 Cd and 1 Al, and corners with 6 Gd, 1 Cd and 2 Al. Through its 6 S, Cd shares faces with 3 Gd and 2 Cd, edges with 3 Gd, and corners with 3 Gd. Through its 4 S, Al shares edges with 3 Gd, and corners with 6 Gd.", "The formation energy is relative to ferromagnetic hcp Gd, hcp Cd, fcc Al and orthorhombic S₈.", "The relaxed crystal is itself among the listed phases, one from the Materials Project, and the Materials Project or the COD lists a sample in its space group.", "The magnetic order is undecided, since the lowest states are too close to rank with confidence.", "The band gap is indirect, from a point near k = (0, 0, 0.21) to a point near k = (0.11, 0.07, 0.26). At their nearest, the two edges' k-points lie 0.12 Å⁻¹ apart. The least direct gap lies at a point near k = (0, 0, 0.24). Here k is in the reciprocal axes of the conventional cell."]}, "run_times": {"relaxation_and_ground_state": ["The learned potential PET-OMat, first guess at the structure, which DFT may not use (24 atoms): 8 s on 4 vCPUs (Intel Xeon).", "r²SCAN single point, 4 runs (24 atoms, spin-polarised): from 23 s (16 k-points, light settings) to 56 s (36 k-points) on 4 vCPUs (AMD EPYC), summing to 2.5 min.", "r²SCAN single point, 14 runs (spin-polarised): from 12 s (48 atoms, 2×2×2 k-mesh, light settings) to 89 s (24 atoms, 96 k-points) on 16 vCPUs (AMD EPYC), summing to 7.3 min.", "r²SCAN relaxation (24 atoms, 36 k-points, spin-polarised, 7 steps): 85 s on 16 vCPUs (AMD EPYC).", "r²SCAN single point with band energies, 3 runs (24 atoms, 96 k-points, spin-polarised): from 97 s (bands at 42 k-points) to 3.2 min (bands at 168 k-points) on 16 vCPUs (AMD EPYC), summing to 7.9 min.", "Together these used 4.6 vCPU-hours."]}}